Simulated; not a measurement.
{"formula": "KNaRuCl6", "space_group": "P-31c", "property": "effective masses", "method": {"name": "r²SCAN+rVV10 without spin–orbit coupling or phonons, as the bare bands' conductivity masses, averaged over each edge's carriers at 300 K", "program": "The DFT code and BoltzTraP2 26.3.1"}, "notes": ["A carrier's mass is the harmonic mean over directions.", "The distance to the next band is the least at one k-point, among the states within 0.1 eV of the edge.", "The masses are averaged over magnetic domains.", "The moments are held in their order, which a real crystal may have lost at 300 K. Another order, even of nearly the same energy, can halve or double a heavy mass.", "The remaining notes are on the crystal's structure and ground state.", "Without a U, the gap in r²SCAN+rVV10 of a compound with moments on an open d shell can be several times too narrow.", "r²SCAN+rVV10 can choose the wrong magnetic order, or give one to a crystal that really has none."], "caution": "Some of these results are doubtful; see the notes after them.", "values": {"electron_mass_mₑ": 30, "electron_masses_by_direction_mₑ": {"in the ab plane": 27, "along c": 38}, "electron_density_of_states_mass_mₑ": 11, "effective_density_of_conduction_states_at_300_K_per_cm3": 8.8e+20, "distance_to_the_next_conduction_band_of_its_spin_eV": 0.0, "hole_mass_mₑ": 26, "hole_masses_by_direction_mₑ": {"in the ab plane": 30, "along c": 19}, "hole_density_of_states_mass_mₑ": 10, "effective_density_of_valence_states_at_300_K_per_cm3": 7.9e+20, "distance_to_the_next_valence_band_of_its_spin_eV": 0.0}, "structure": {"cell": {"a": 6.773, "c": 12.439}, "sites": [["K", "2b", 0, 0, 0], ["Na", "2c", "1/3", "2/3", 0.25], ["Ru", "2d", "2/3", "1/3", 0.25], ["Cl", "12i", 0.0468, 0.3921, 0.6406]], "relaxed_in": "r²SCAN+rVV10", "starting_structure": "a calculated one from the Alexandria database"}, "ground_state": {"method": "r²SCAN+rVV10", "program": "dft", "energy_above_hull_meV_per_atom": 58, "magnetic_order": "antiferromagnetic"}, "notes_on_the_results": {"notes": ["The gap of these bands, 0.48 eV, is well under HSE06's, 1.85, so their edges may be other states than the real ones, or have other shapes.", "The magnetic cell is twice as large as the crystal's primitive cell. That folds the bands, so the next band can be the same one, brought from another wavevector.", "The remaining notes are on the crystal's structure and ground state.", "A distortion to a lower symmetry strains the crystal by up to 0.3% and shifts atoms by up to 0.03 Å, which is averaged out in the structure that is given.", "The ground state leaves out spin–orbit coupling, which is strong on Ru, and can change or remove the moments, and with them the order and any gap."], "on_the_method": {"known_error": "We have no test on magnets or on bands as narrow as its electrons' and holes', whose masses depend strongly on the functional, and whose real carriers often hop as small polarons."}}, "run_times": {"this_property": ["r²SCAN+rVV10 single point with band energies, 4 runs (36 atoms, 48 k-points, spin-polarised): from 3.0 min (bands at 28 k-points) to 9.8 min (bands at 320 k-points) on 16 vCPUs (Intel Xeon), summing to 25 min.", "BoltzTraP2, band interpolation and Boltzmann transport (36 atoms, 12 bands, 126 irreducible k-points): 4 s on 4 vCPUs (AMD EPYC).", "Together these used 6.8 vCPU-hours."]}}